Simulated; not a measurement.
{"formula": "Sr3Al4O9", "space_group": "P-1", "property": "Seebeck coefficient against doping and temperature", "of": {"carriers": "holes"}, "method": {"name": "Boltzmann equation at a constant relaxation time, on r²SCAN's bands with spin–orbit coupling", "program": "The DFT code and BoltzTraP2 26.3.1", "known_error": "In our only tests with gaps over 1 eV in r²SCAN, on three oxides and TiCoSb, whose gaps reach 2.2 eV, it fell short of all 14 measured coefficients, typically by a third. Our checks add no k-points between the lines that a note describes, so a value can occasionally be off by several times what they show, above all where many bands cross near an edge, as in a supercell."}, "notes": ["Each mass is that of one parabolic band with as many holes and the same conductivity or Seebeck coefficient.", "The values without an axis are for grains of all orientations side by side. In so low a symmetry the axes are the conductivity's principal ones, which are found anew at each doping and temperature.", "While one sign of carrier conducts, the coefficient depends on how the relaxation time changes with energy, and not on its length. The second set of values has scattering in proportion to the density of states, which in doped crystals missed measurements by more, nearly always falling short, and sometimes had the wrong sign.", "Doping only moves the Fermi level in the static crystal's bands, which is crude at 10²¹ per cm³. Phonon drag and polarons are left out, and whether the crystal can be so doped or so heated isn't calculated.", "The remaining notes are on the crystal's structure and ground state.", "The gap in r²SCAN is typically 20 to 30% too narrow, by our tests."], "caution": "Some of these results are doubtful; see the notes after them.", "structure": {"cell": {"a": 6.631, "b": 7.902, "c": 9.542, "alpha": 84.87, "beta": 73.1, "gamma": 73.84}, "sites": [["Sr", "2i", 0.0526, 0.0564, 0.1901], ["Sr", "2i", 0.1812, 0.5686, 0.1693], ["Sr", "2i", 0.3081, 0.2129, 0.4568], ["Al", "2i", 0.2556, 0.7386, 0.4395], ["Al", "2i", 0.3306, 0.5546, 0.7354], ["Al", "2i", 0.3986, 0.1757, 0.8008], ["Al", "2i", 0.4335, 0.8121, 0.9189], ["O", "2i", 0.0265, 0.8097, 0.3748], ["O", "2i", 0.2056, 0.7211, 0.6301], ["O", "2i", 0.2137, 0.3771, 0.7786], ["O", "2i", 0.2586, 0.0194, 0.8881], ["O", "2i", 0.297, 0.6557, 0.901], ["O", "2i", 0.3024, 0.2384, 0.1959], ["O", "2i", 0.3904, 0.5237, 0.3621], ["O", "2i", 0.4152, 0.8036, 0.1064], ["O", "2i", 0.4347, 0.8818, 0.3816]], "relaxed_in": "r²SCAN", "starting_structure": "a guess, made by putting other elements into another crystal's structure, and relaxing or resizing it with learned potentials"}, "values": {"net_doping_per_cm3": [1e+18, 1e+19, 1e+20, 1e+21], "seebeck_coefficient_microvolt_per_K": {"300 K": [753, 554, 356, 162], "600 K": [811, 613, 414, 216], "900 K": [842, 643, 445, 246]}, "seebeck_coefficient_with_scattering_by_density_of_states_microvolt_per_K": {"300 K": [726, 527, 331, 149], "600 K": [799, 601, 403, 207], "900 K": [831, 632, 434, 235]}, "seebeck_coefficient_by_axis_microvolt_per_K": {"best conducting": {"300 K": [760, 562, 363, 165], "600 K": [806, 607, 408, 209], "900 K": [838, 639, 441, 246]}, "second": {"300 K": [750, 552, 355, 168], "600 K": [829, 631, 432, 236], "900 K": [850, 651, 452, 249]}, "third": {"300 K": [743, 545, 347, 147], "600 K": [794, 596, 397, 199], "900 K": [835, 637, 439, 242]}}, "conductivity_over_relaxation_time_1e18_per_ohm_m_s": {"300 K": [0.0027, 0.027, 0.26, 2.3], "600 K": [0.0018, 0.018, 0.18, 1.7], "900 K": [0.0014, 0.014, 0.14, 1.3]}, "conductivity_over_relaxation_time_by_axis_1e18_per_ohm_m_s": {"best conducting": {"300 K": [0.0034, 0.034, 0.33, 3.1], "600 K": [0.0023, 0.023, 0.23, 2.1], "900 K": [0.0017, 0.017, 0.17, 1.6]}, "second": {"300 K": [0.0026, 0.025, 0.25, 2.2], "600 K": [0.0019, 0.019, 0.19, 1.8], "900 K": [0.0016, 0.016, 0.16, 1.5]}, "third": {"300 K": [0.0021, 0.021, 0.2, 1.7], "600 K": [0.0013, 0.013, 0.13, 1.1], "900 K": [0.00092, 0.0092, 0.092, 0.85]}}, "fermi_level_below_the_valence_band_top_eV": {"300 K": [-0.17, -0.11, -0.05, 0.01], "600 K": [-0.4, -0.28, -0.16, -0.03], "900 K": [-0.64, -0.46, -0.28, -0.09]}, "conductivity_mass_in_electron_masses": {"300 K": [11, 11, 11, 12], "600 K": [15, 15, 16, 17], "900 K": [20, 20, 20, 21]}, "seebeck_mass_in_electron_masses": {"300 K": [7.4, 7.4, 7.4, 6.8], "600 K": [5.8, 5.8, 5.8, 5.5], "900 K": [4.9, 4.9, 4.9, 4.7]}, "highest_power_factor_over_relaxation_time_1e10_W_per_m_K2_s": {"300 K": 6.2, "600 K": 7.9, "900 K": 8.1}, "doping_at_that_power_factor_per_cm3": {"300 K": 7e+20, "600 K": 1e+21, "900 K": 1e+21}, "seebeck_coefficient_at_that_power_factor_microvolt_per_K": {"300 K": 187, "600 K": 216, "900 K": 246}, "gap_of_these_bands_eV": 4.53}, "ground_state": {"method": "r²SCAN", "program": "dft", "energy_above_hull_meV_per_atom": 0, "magnetic_order": "none"}, "notes_on_the_results": {"notes": ["The holes are so heavy that they may hop rather than move in bands, which the calculation assumes.", "The bands have a gap of 4.53 eV, against a gap of 4.53 eV without spin–orbit coupling.", "Within 0.3 eV of their top, the valence bands have maxima at the zone-boundary point k = (0.5, 0.5, 0) (one valley), at the zone-boundary point k = (0.5, 0.5, 0.5) (one valley, 0.05 eV lower), at the zone-boundary point k = (0.5, 0, 0.5) (one valley, 0.13 eV lower), at a point near k = (0.33, 0.15, 0.31) (2 valleys, 0.17 eV lower) and further off at other points. Here k is in the reciprocal axes of the conventional cell. Valleys with a barrier of under 15 meV between them count as one. Where two bands cross, the interpolation can make the crossing look like a valley.", "The sums count the calculated bands' states within 1.2 eV of the band edges, with BoltzTraP2's limit on the Fermi function's argument (fd._FD_XMAX) set to 60. For the second set, our script finds the mean squared velocity at each energy in bins of 0.005 meV, on up to eight randomly shifted k-meshes.", "BoltzTraP2 interpolated the bands from 964 k-points that symmetry leaves distinct, and misses further points near the edges by about 1 meV. The crystal's lattice planes lie up to 9.1 Å apart, so each k-point near a band edge was put on a line of 16 across the zone, at right angles to those planes. As a check, the sums were repeated with lines of half as many, and with a Fourier series that is smoother from one line to the next, each time with other random shifts. That changes the given tables of Seebeck coefficients and conductivities by 3% or less, with a coefficient's size taken as at least 86 μV/K and at most 500.", "The highest power factor is sought among the dopings of 10¹⁷ to 10²¹ per cm³ that give the coefficient the carriers' own sign, and leave the Fermi level within 0.5 eV of the gap. At 600 and 900 K it is still rising at one of those limits."]}, "run_times": {"this_property": ["r²SCAN+SOC single point with band energies, 3 runs (32 atoms, 24 k-points): from 28 s (bands at 20 k-points) to 1.7 min (bands at 102 k-points) on 16 vCPUs (AMD EPYC), summing to 3.0 min.", "r²SCAN+SOC single point with band energies, 4 runs (32 atoms, 24 k-points): from 2.9 min to 3.3 min (both of those: bands at 209 k-points) on 16 vCPUs (Intel Xeon), summing to 12 min.", "BoltzTraP2, band interpolation and Boltzmann transport, 3 runs (32 atoms, 23 bands): from 57 s to 58 s (both of those: 964 irreducible k-points) on 4 vCPUs (AMD EPYC), summing to 2.9 min.", "BoltzTraP2, band interpolation and search for valleys (32 atoms, 23 bands, 132 irreducible k-points): 3 s on 4 vCPUs (AMD EPYC).", "Together these used 4.3 vCPU-hours."]}}